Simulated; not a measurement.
{"material": "amorphous Sn₈₀In₁₄Si₆ oxide", "nominal_atomic_percent": {"In": 4.78, "O": 65.87, "Si": 2.05, "Sn": 27.3}, "how_its_cells_were_made": "The learned potential PET-MAD-S 1.6 cooled 6 melts of about 100 atoms (starting temperature 3500 to 3700 K) at 77 to 81 K/ps, with its pressure corrected to DFT's, to 45% of their starting temperature, and then to 300 K in a few ps. VASP, in r²SCAN+rVV10 without spin, then relaxed each glass's atoms and volume at 0 K. Springs kept the hot anions from pairing. So fast a quench leaves more disorder than a real glass has, and the composition may really crystallise or unmix.", "cell": "Number 2 of 6. One cell's values scatter about the glass's.", "atoms_in_the_cell": {"In": 6, "O": 67, "Si": 2, "Sn": 27}, "structure": {"method": "A learned potential's quench, last relaxed in r²SCAN+rVV10 by our DFT code.", "cubic_cell_side_angstrom": 10.872, "positions_angstrom": {"In": [[6.98, 9.71, 6.57], [3.06, 2.67, 6.39], [4.1, 1.03, 0.79], [1.37, 4.79, 8.48], [10.14, 7.66, 5.72], [1.17, 9.79, 10.36]], "O": [[6.43, 8.21, 5.27], [0.08, 8.24, 3.63], [10.41, 8.13, 9.93], [5.78, 5.97, 4.78], [9.66, 3.19, 4.26], [3.67, 1.32, 4.57], [6.26, 6.41, 0.3], [0.27, 9.58, 1.45], [3.54, 3.1, 0.31], [2.96, 3.42, 8.34], [2.32, 0.96, 7.44], [1.83, 4.63, 6.22], [3.44, 6.05, 1.39], [2.81, 3.05, 2.78], [4.35, 3.81, 5.27], [1.41, 7.1, 5.54], [0.27, 3.83, 1.72], [8.64, 8.55, 7.24], [5.62, 3.09, 7.63], [2.86, 5.52, 3.8], [4.81, 8.13, 10.15], [6.64, 2.83, 4.48], [5.8, 8.08, 7.57], [8.15, 0.2, 8.86], [6.38, 5.83, 7.11], [0.43, 5.15, 4.22], [2.91, 0.12, 2.41], [10.37, 4.93, 9.57], [5.01, 1.47, 9.6], [8.9, 9.16, 4.67], [1.94, 5.26, 10.43], [2.2, 8.22, 0.36], [7.33, 0.9, 6.41], [2.73, 9.23, 8.58], [8.59, 6.06, 1.31], [10.04, 0.99, 6.6], [2.97, 9.78, 5.74], [5.42, 10.82, 7.62], [4.59, 5.62, 9.23], [8.28, 2.75, 8.79], [0.27, 6.43, 1.55], [5.97, 7.6, 2.58], [3.98, 7.09, 6.07], [10.7, 2.09, 10.32], [0.79, 10.72, 4.34], [5.64, 10.3, 0.95], [7.95, 9.18, 2.07], [8.17, 3.74, 6.38], [5.46, 4.58, 2.53], [2.14, 6.76, 8.41], [0.02, 1.18, 2.39], [1.25, 2.28, 5.26], [8.3, 0.93, 0.91], [5.86, 10.36, 3.84], [8.8, 6.35, 4.06], [8.13, 6.02, 9.22], [8.53, 0.62, 3.6], [3.31, 8.24, 3.17], [10.73, 3.29, 7.69], [2.71, 0.32, 10.33], [5.6, 1.8, 2.07], [0.55, 9.02, 6.84], [10.09, 5.64, 6.71], [10.69, 10.54, 8.98], [7.49, 8.47, 9.99], [6.36, 3.65, 10.42], [8.48, 3.66, 1.94]], "Si": [[1.81, 5.68, 4.96], [5.61, 7.05, 6.19]], "Sn": [[3.23, 6.85, 10.2], [7.63, 7.94, 3.67], [4.5, 6.37, 3.14], [10.09, 10.1, 3.14], [6.26, 8.44, 0.72], [9.77, 2.25, 1.16], [6.27, 6.85, 9.1], [2.48, 8.12, 6.92], [6.21, 4.2, 5.95], [4.58, 3.6, 9.5], [9.06, 9.27, 9.01], [9.89, 1.51, 8.62], [8.37, 1.93, 5.11], [3.9, 10.1, 3.99], [6.98, 0.27, 2.26], [8.95, 4.6, 8.1], [2.25, 4.34, 1.28], [9.86, 5.15, 2.75], [6.9, 4.69, 1.09], [6.67, 1.49, 8.31], [1.44, 8.03, 2.2], [3.72, 0.05, 8.62], [4.78, 2.83, 3.55], [10.79, 3.83, 5.74], [9.88, 6.44, 10.72], [1.71, 1.47, 3.43], [0.95, 0.01, 6.31]]}}, "density": {"method": "The volume that VASP's r²SCAN+rVV10 gave after the learned potential's quench.", "known_error": "It was 4% from the measured density (root mean square) in 45 oxide glasses and dense films.", "g_per_cm3": 6.49}, "thermal_conductivity": {"method": "Calculated by the harmonic theory of Allen and Feldman, in r²SCAN+rVV10 without spin, by our plane-wave PAW DFT code. That relaxed the cell's atoms again at its volume, to 0.003 eV/Å, and found its force constants by perturbation theory, at 500 eV and Γ. They were interpolated to 4×4×4 wavevectors, with the long-ranged forces of the Born charges. A mode's diffusivity sums its couplings to the others by the heat flux, and we gave that sum's delta function a Gaussian's standard deviation of 1.1 meV, which is four spacings of the lower half of the modes. The modes have Bose–Einstein statistics, and the structure is frozen at every temperature. Anharmonicity, the long free paths of sound waves, any electrons' heat and a film's interfaces are left out.", "known_error": "It usually reads low, and it failed its check on films. For about 55 bulk oxide glasses at room temperature, it gave a median 0.8 of the measured value, and 0.65 to 1.1 for eight in ten. About a quarter of those were measured as diffusivities, which we multiplied by our own heat capacities. For 19 oxide and nitride films the median was 0.8 too, but that range was 0.5 to 1.6, and it predicted the changes between one laboratory's films no better than assuming none. In–Zn and In–Ga–Zn oxides read 0.45 to 0.75, and no oxide of Hf or Zr could be checked. Other temperatures are nearly unchecked, and the cold values can be much lower still, as Si₃N₄'s was at 100 K.", "at_300_k_w_per_m_k": 0.795, "along_x_y_and_z_at_300_k_w_per_m_k": [0.787, 0.837, 0.761], "by_temperature_w_per_m_k": {"100 K": 0.425, "150 K": 0.57, "200 K": 0.672, "250 K": 0.744, "300 K": 0.795, "400 K": 0.858, "500 K": 0.892, "600 K": 0.913}}, "dielectric_response": {"method": "Perturbation theory in r²SCAN+rVV10 by our DFT code, on a shifted 2×2×2 mesh, with the ions' part from the harmonic modes at Γ. One soft mode can dominate that part in a cell.", "known_error": "These weren't themselves checked against measurements. In 356 oxide cells both constants were a median 2% above those of a method in VASP, whose static constant erred by about 25% against measured oxides. That one was 1.6 to 1.8 times too high for five of nine films with much La or Zr, and only 0.4 to 0.6 of the four highest measured constants, those of Nb₂O₅, SrTa₂O₆, LaLuO₃ and a bismuth borate.", "electronic_dielectric_constant": 4.3, "static_dielectric_constant": 14.5, "mean_born_charges_e": {"In": 3.53, "O": -2.07, "Si": 3.49, "Sn": 4.1}}, "run_times": ["r²SCAN+rVV10 relaxation, perturbation theory with a field and Allen–Feldman sums in our DFT code (102 atoms): 712 s on 16 vCPUs (AMD EPYC)."]}